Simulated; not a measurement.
{"formula": "Sr2Au3ZnAl4", "space_group": "P-4m2", "property": "orbital make-up of the electronic states", "method": {"name": "r²SCAN, with Löwdin's projections of the states", "program": "our DFT code", "known_error": "In our tests on 61 crystals, our DFT code and VASP agreed within 0.05 eV on a centre and 1 point on a share nine times in ten, but another choice of orbitals often changes a share by 10 to 60% of itself, and typically moves a centre by 0.1 eV, or by 0.3 for an early metal's d and 0.7 for a metal's p."}, "notes": ["Our DFT code projects the states on free atoms' orbitals, made orthogonal by Löwdin's method, and our own script averages over energy, so counts and shares are approximate.", "A shell's centre is the mean energy of the middle 80% of its filled states, over all its element's atoms, and its marks are the means around their 10% and 90% points. Its count includes its share of the bonds, so a formally empty shell has one too.", "In our tests against measurement (in arXiv:1505.05245 and arXiv:2007.11150), r²SCAN put the d states of Zn and Cd 1.6 to 3.2 eV too high.", "Energies are from the Fermi level, and states are counted down to −12 eV, or −17 for Zn 3d and Al 3p. A shell may have gaps between its marks, so its centre is a mean and needn't be a level. Weight in a distant band can pull a mark far out, and the centre too.", "Densities of states are of both spins, and are converged to about 5%, except beside narrow peaks and in dips. Those at the Fermi level are averaged over about 0.1 eV, so beside a steep edge they take in its tail.", "The rest of the states lies in shells that aren't named, such as most elements' outer s, or in no orbital, as between the atoms. Most metals' empty p shells aren't projected on, so their neighbours' counts and shares take in part of that weight.", "The empty d shell of Sr is projected on for the shares, and not for the counts.", "The d shell of Sr is wide enough to take in part of the neighbours' states, so its weight at the Fermi level can be too high.", "These states are calculated without spin–orbit coupling, which would split Au 5d."], "values": {"filled_shells": {"Au 5d": {"electrons_per_atom": 9.6, "centre_eV": -5.37, "lower_mark_eV": -6.2, "upper_mark_eV": -4.3}, "Zn 3d": {"electrons_per_atom": 10.0, "centre_eV": -7.52, "lower_mark_eV": -7.8, "upper_mark_eV": -7.1}, "Al 3p": {"electrons_per_atom": 2.6, "centre_eV": -2.78, "lower_mark_eV": -6.7, "upper_mark_eV": -0.3}}, "states_at_the_fermi_level_per_eV_per_atom": 0.41, "mean_states_per_eV_per_atom_in_ranges_from_the_fermi_level": {"−1.5 to 0 eV": 0.44, "−0.3 to 0 eV": 0.44, "0 to 0.3 eV": 0.42, "0 to 1.5 eV": 0.34}, "shares_at_the_fermi_level_percent": {"Al 3p": 51, "Sr 4d": 26, "Au 5d": 6, "the rest": 16}, "states_at_the_fermi_level_per_eV_per_atom_of_its_element": {"Sr 4d": 0.54, "Au 5d": 0.086, "Zn 3d": 0.013, "Al 3p": 0.52}}, "structure": {"cell": {"a": 4.429, "c": 10.729}, "sites": [["Sr", "2g", 0, 0.5, 0.2474], ["Au", "1a", 0, 0, 0], ["Au", "2g", 0, 0.5, 0.6292], ["Zn", "1b", 0.5, 0.5, 0], ["Al", "1c", 0.5, 0.5, 0.5], ["Al", "1d", 0, 0, 0.5], ["Al", "2g", 0, 0.5, 0.8709]], "relaxed_in": "r²SCAN", "starting_structure": "a calculated one from the Alexandria database"}, "ground_state": {"method": "r²SCAN", "program": "our DFT code", "energy_above_hull_meV_per_atom": 0, "magnetic_order": "none"}, "notes_on_the_results": {"notes": ["Within 1.5 eV of the Fermi level the density of states, per eV and atom and averaged over about 0.1 eV, is highest (0.57) at −0.50 eV. It stays above half of that from −2.03 to +1.38 eV, which reaches beyond those 1.5 eV. Within 1.5 eV of the Fermi level it is lowest (0.26) at the upper end of that range."]}, "run_times": {"this_property": ["Our DFT code, r²SCAN single point with density of states, 2 runs (10 atoms, 256 k-points, 1,350-point k-mesh for the density of states): 26 to 31 s each on 16 vCPUs (AMD EPYC).", "Of these, the runs added for the analysis of the shells (methods run: r²SCAN) used 6.9 vCPU-minutes.", "Of these, the runs added for the analysis of the Fermi level (methods run: r²SCAN) used 8.3 vCPU-minutes.", "A calculation may also rest on runs that weren't added for it."]}}